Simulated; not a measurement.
{"formula": "Bi2CoAlO6", "space_group": "R3", "property": "electric field gradients and quadrupole couplings", "method": {"name": "r²SCAN+U (U = 2.3 eV on Co)", "program": "dft", "known_error": "In our tests on 74 crystals, none a known magnet or with a U, 83 quadrupole couplings lay typically 10% from the measured ones, but small ones can be far off, and in four salts with nearly degenerate d orbitals Fe's Mössbauer splittings were mostly 1.6 to 3 times too large."}, "notes": ["The gradients are for atoms at rest. Vzz is the tensor's principal value of largest size. A coupling is the size of eQVzz/h, for the isotope's tabulated quadrupole moment Q (Stone, IAEA, INDC(NDS)-0833, 2021, and for Bi arXiv:2503.19488). A site's number counts its element's sites in the structure's order. The gradients are calculated with harder PAW data than usual, which can change the gradients at elements other than Bi by about a tenth.", "Spin–orbit coupling is left out, which can move the gradients at and beside Bi. In our tests it moved some heavy elements' by next to nothing, and Bi's in Bi₂Se₃ by over half.", "The remaining notes are on the crystal's structure and ground state.", "In a compound of low-spin Fe, Co or Ni without moments, the gap in r²SCAN+U can be too wide as well as too narrow."], "structure": {"cell": {"a": 5.378, "c": 13.248}, "sites": [["Bi", "3a", 0, 0, 0], ["Bi", "3a", 0, 0, 0.4981], ["Al", "3a", 0, 0, 0.2277], ["Co", "3a", 0, 0, 0.723], ["O", "9b", 0.1233, 0.3438, 0.2986], ["O", "9b", 0.1236, 0.7761, 0.7988]], "relaxed_in": "r²SCAN+U (U = 2.3 eV on Co)", "starting_structure": "a guess, made by putting other elements into a known structure and scaling its cell"}, "values": {"sites": {"Bi1": {"Vzz_1e21_V_per_m2": -28.3, "asymmetry": 0.0, "Vzz_axis": "along c", "isotope": "209Bi", "quadrupole_coupling_size_MHz": 288, "highest_NQR_line_MHz": 48.1}, "Bi2": {"Vzz_1e21_V_per_m2": -17.2, "asymmetry": 0.0, "Vzz_axis": "along c", "isotope": "209Bi", "quadrupole_coupling_size_MHz": 175, "highest_NQR_line_MHz": 29.2}, "Al": {"Vzz_1e21_V_per_m2": 0.4, "asymmetry": 0.0, "isotope": "27Al", "quadrupole_coupling_size_MHz": 1.43, "highest_NQR_line_MHz": 0.43}, "Co": {"Vzz_1e21_V_per_m2": -0.23, "asymmetry": 0.0, "isotope": "59Co", "quadrupole_coupling_size_MHz": 2.35, "highest_NQR_line_MHz": 0.503}, "O1": {"Vzz_1e21_V_per_m2": 4.83, "asymmetry": 0.72, "isotope": "17O", "quadrupole_coupling_size_MHz": 2.99, "highest_NQR_line_MHz": 0.829}, "O2": {"Vzz_1e21_V_per_m2": 5.35, "asymmetry": 0.64, "isotope": "17O", "quadrupole_coupling_size_MHz": 3.31, "highest_NQR_line_MHz": 0.929}}}, "ground_state": {"method": "r²SCAN+U", "program": "dft", "energy_above_hull_meV_per_atom": 89, "magnetic_order": "none"}, "notes_on_the_results": {"notes": ["By Löwdin's projections, Bi1's p orbital along the axis of Vzz holds 0.57 electrons, and the two across it 0.51 each on average; Bi2's p orbital along the axis of Vzz holds 0.56 electrons, and the two across it 0.51 each on average. These counts move charge from anions to cations, so they compare only between sites with like neighbours, and to about 0.03 electron. In our tests an imbalance of under 0.2 electron followed the gradient poorly."]}, "run_times": {"this_property": ["r²SCAN+U single point with electric field gradients (10 atoms, 7×7×7 k-mesh, 800 eV cutoff): 40 s on 4 vCPUs (AMD EPYC).", "r²SCAN+U single point (10 atoms, 7×7×7 k-mesh): 24 s on 4 vCPUs (AMD EPYC).", "Together these used 4.3 vCPU-minutes."]}}